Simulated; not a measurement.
{"formula": "Na2Mg2FeH8", "space_group": "Pbam", "property": "infrared spectrum", "method": {"name": "r²SCAN, from the harmonic vibrations at Γ and the Born charges", "program": "dft", "known_error": "In our tests of r²SCAN on 200 measured infrared and Raman lines of 41 crystals, half of the frequencies were within 1.6% and nine in ten within 7%, soft ones worst, but no intensity was compared with a measurement."}, "notes": ["By symmetry, the optical modes are 11Ag + 11B1g + 7B2g + 7B3g, seen in Raman spectra alone; 7B1u + 12B2u + 12B3u, seen in infrared spectra alone; and 8Au, seen in neither.", "Only a few kinds of bond are examined in naming a mode's motion, so it may also stretch others.", "The lines are at their harmonic, transverse frequencies. Stability away from Γ wasn't calculated. Intensities are areas, averaged over directions and for a mole of the formula as it's written. A relative one has the largest as 100, and is null where symmetry forbids the line. Brackets give the direction of the field that is absorbed. Only the main shares of the kinetic energy are given.", "The remaining notes are on the crystal's structure and ground state.", "The gap in r²SCAN is typically 20 to 30% too narrow, by our tests."], "structure": {"cell": {"a": 5.243, "b": 10.894, "c": 4.435}, "sites": [["Na", "4g", 0.0007, 0.3598, 0], ["Mg", "4h", 0.0371, 0.129, 0.5], ["Fe", "2a", 0, 0, 0], ["H", "4g", 0.0336, 0.1454, 0], ["H", "4h", 0.1449, 0.7191, 0.5], ["H", "8i", 0.216, 0.9882, 0.2436]], "relaxed_in": "r²SCAN", "starting_structure": "a calculated one from the Materials Cloud three-dimensional crystals database, as copied in the data set Massive Atomic Diversity"}, "values": {"infrared_active_lines": 31, "strongest_line_cm-1": 1417, "its_intensity_km_per_mol": 2125, "total_intensity_km_per_mol": 11415, "highest_polar_longitudinal_frequency_cm-1": 1790, "lines": [{"frequency_cm-1": 92, "symmetry": "B2u (∥ b)", "relative_intensity": 0, "raman_active": false, "kinetic_energy": "Fe 43%, Na 31%, Mg 21%"}, {"frequency_cm-1": 105, "symmetry": "B2g", "relative_intensity": null, "raman_active": true, "kinetic_energy": "Na 93%"}, {"frequency_cm-1": 107, "symmetry": "Au", "relative_intensity": null, "raman_active": false, "kinetic_energy": "Na 65%, Fe 19%"}, {"frequency_cm-1": 113, "symmetry": "B3g", "relative_intensity": null, "raman_active": true, "kinetic_energy": "Na 99%"}, {"frequency_cm-1": 117, "symmetry": "Ag", "relative_intensity": null, "raman_active": true, "kinetic_energy": "Mg 59%, Na 36%"}, {"frequency_cm-1": 143, "symmetry": "B3u (∥ a)", "relative_intensity": 2, "raman_active": false, "kinetic_energy": "Na 57%, Mg 28%"}, {"frequency_cm-1": 151, "symmetry": "B3u (∥ a)", "relative_intensity": 0, "raman_active": false, "kinetic_energy": "Fe 42%, Na 41%"}, {"frequency_cm-1": 151, "symmetry": "B1u (∥ c)", "relative_intensity": 11, "raman_active": false, "kinetic_energy": "Na 69%, Fe 22%"}, {"frequency_cm-1": 158, "symmetry": "B1g", "relative_intensity": null, "raman_active": true, "kinetic_energy": "Na 82%, Mg 18%"}, {"frequency_cm-1": 159, "symmetry": "Au", "relative_intensity": null, "raman_active": false, "kinetic_energy": "Fe 40%, Na 35%, Mg 22%"}, {"frequency_cm-1": 162, "symmetry": "B2u (∥ b)", "relative_intensity": 5, "raman_active": false, "kinetic_energy": "Na 70%, Fe 16%"}, {"frequency_cm-1": 170, "symmetry": "Ag", "relative_intensity": null, "raman_active": true, "kinetic_energy": "Na 66%, Mg 29%"}, {"frequency_cm-1": 198, "symmetry": "B3u (∥ a)", "relative_intensity": 9, "raman_active": false, "kinetic_energy": "Na 58%, Fe 37%"}, {"frequency_cm-1": 199, "symmetry": "Ag", "relative_intensity": null, "raman_active": true, "kinetic_energy": "Na 90%"}, {"frequency_cm-1": 206, "symmetry": "B1g", "relative_intensity": null, "raman_active": true, "kinetic_energy": "Na 94%"}, {"frequency_cm-1": 206, "symmetry": "B2u (∥ b)", "relative_intensity": 0, "raman_active": false, "kinetic_energy": "Na 59%, Fe 37%"}, {"frequency_cm-1": 221, "symmetry": "B3u (∥ a)", "relative_intensity": 0, "raman_active": false, "kinetic_energy": "Mg 62%, Fe 22%"}, {"frequency_cm-1": 222, "symmetry": "B2g", "relative_intensity": null, "raman_active": true, "kinetic_energy": "Mg 92%"}, {"frequency_cm-1": 229, "symmetry": "B3g", "relative_intensity": null, "raman_active": true, "kinetic_energy": "Mg 99%"}, {"frequency_cm-1": 246, "symmetry": "B1g", "relative_intensity": null, "raman_active": true, "kinetic_energy": "Mg 75%, Na 22%"}, {"frequency_cm-1": 267, "symmetry": "B2u (∥ b)", "relative_intensity": 18, "raman_active": false, "kinetic_energy": "Mg 54%, Fe 42%"}, {"frequency_cm-1": 286, "symmetry": "Au", "relative_intensity": null, "raman_active": false, "kinetic_energy": "Mg 63%, Fe 35%"}, {"frequency_cm-1": 287, "symmetry": "B1u (∥ c)", "relative_intensity": 28, "raman_active": false, "kinetic_energy": "Mg 62%, Fe 35%"}, {"frequency_cm-1": 292, "symmetry": "B2u (∥ b)", "relative_intensity": 0, "raman_active": false, "kinetic_energy": "Mg 77%"}, {"frequency_cm-1": 315, "symmetry": "B1g", "relative_intensity": null, "raman_active": true, "kinetic_energy": "Mg 96%"}, {"frequency_cm-1": 355, "symmetry": "B3u (∥ a)", "relative_intensity": 0, "raman_active": false, "kinetic_energy": "Mg 53%, Fe 39%"}, {"frequency_cm-1": 361, "symmetry": "Ag", "relative_intensity": null, "raman_active": true, "kinetic_energy": "Mg 83%"}, {"frequency_cm-1": 395, "symmetry": "B2g", "relative_intensity": null, "raman_active": true, "kinetic_energy": "H 99%", "motion": "turns FeH₆ groups"}, {"frequency_cm-1": 411, "symmetry": "B3g", "relative_intensity": null, "raman_active": true, "kinetic_energy": "H 100%", "motion": "turns FeH₆ groups"}, {"frequency_cm-1": 415, "symmetry": "Ag", "relative_intensity": null, "raman_active": true, "kinetic_energy": "H 90%", "motion": "turns FeH₆ groups"}, {"frequency_cm-1": 426, "symmetry": "B1g", "relative_intensity": null, "raman_active": true, "kinetic_energy": "H 96%", "motion": "turns FeH₆ groups"}, {"frequency_cm-1": 492, "symmetry": "B3u (∥ a)", "relative_intensity": 41, "raman_active": false, "kinetic_energy": "H 90%"}, {"frequency_cm-1": 501, "symmetry": "Ag", "relative_intensity": null, "raman_active": true, "kinetic_energy": "H 90%"}, {"frequency_cm-1": 596, "symmetry": "B2g", "relative_intensity": null, "raman_active": true, "kinetic_energy": "H 100%", "motion": "turns FeH₆ groups"}, {"frequency_cm-1": 602, "symmetry": "B3g", "relative_intensity": null, "raman_active": true, "kinetic_energy": "H 100%", "motion": "turns FeH₆ groups"}, {"frequency_cm-1": 620, "symmetry": "Au", "relative_intensity": null, "raman_active": false, "kinetic_energy": "H 100%"}, {"frequency_cm-1": 628, "symmetry": "B3g", "relative_intensity": null, "raman_active": true, "kinetic_energy": "H 100%"}, {"frequency_cm-1": 667, "symmetry": "B1u (∥ c)", "relative_intensity": 53, "raman_active": false, "kinetic_energy": "H 97%"}, {"frequency_cm-1": 700, "symmetry": "B2g", "relative_intensity": null, "raman_active": true, "kinetic_energy": "H 99%"}, {"frequency_cm-1": 711, "symmetry": "B3u (∥ a)", "relative_intensity": 0, "raman_active": false, "kinetic_energy": "H 97%", "motion": "bends FeH₆ groups"}, {"frequency_cm-1": 712, "symmetry": "B2u (∥ b)", "relative_intensity": 0, "raman_active": false, "kinetic_energy": "H 98%", "motion": "bends FeH₆ groups"}, {"frequency_cm-1": 799, "symmetry": "Au", "relative_intensity": null, "raman_active": false, "kinetic_energy": "H 100%", "motion": "bends FeH₆ groups"}, {"frequency_cm-1": 802, "symmetry": "B1u (∥ c)", "relative_intensity": 2, "raman_active": false, "kinetic_energy": "H 99%", "motion": "bends FeH₆ groups"}, {"frequency_cm-1": 809, "symmetry": "B2u (∥ b)", "relative_intensity": 31, "raman_active": false, "kinetic_energy": "H 98%"}, {"frequency_cm-1": 832, "symmetry": "Au", "relative_intensity": null, "raman_active": false, "kinetic_energy": "H 99%", "motion": "bends FeH₆ groups"}, {"frequency_cm-1": 847, "symmetry": "B1u (∥ c)", "relative_intensity": 8, "raman_active": false, "kinetic_energy": "H 100%", "motion": "bends FeH₆ groups"}, {"frequency_cm-1": 857, "symmetry": "B1g", "relative_intensity": null, "raman_active": true, "kinetic_energy": "H 98%"}, {"frequency_cm-1": 885, "symmetry": "B3u (∥ a)", "relative_intensity": 0, "raman_active": false, "kinetic_energy": "H 96%", "motion": "bends FeH₆ groups"}, {"frequency_cm-1": 887, "symmetry": "B2u (∥ b)", "relative_intensity": 3, "raman_active": false, "kinetic_energy": "H 97%", "motion": "bends FeH₆ groups"}, {"frequency_cm-1": 933, "symmetry": "Ag", "relative_intensity": null, "raman_active": true, "kinetic_energy": "H 100%", "motion": "bends FeH₆ groups"}, {"frequency_cm-1": 937, "symmetry": "B1g", "relative_intensity": null, "raman_active": true, "kinetic_energy": "H 100%", "motion": "bends FeH₆ groups"}, {"frequency_cm-1": 942, "symmetry": "Au", "relative_intensity": null, "raman_active": false, "kinetic_energy": "H 97%", "motion": "bends FeH₆ groups"}, {"frequency_cm-1": 943, "symmetry": "B1u (∥ c)", "relative_intensity": 0, "raman_active": false, "kinetic_energy": "H 97%", "motion": "bends FeH₆ groups"}, {"frequency_cm-1": 986, "symmetry": "B3g", "relative_intensity": null, "raman_active": true, "kinetic_energy": "H 100%", "motion": "bends FeH₆ groups"}, {"frequency_cm-1": 993, "symmetry": "B2g", "relative_intensity": null, "raman_active": true, "kinetic_energy": "H 100%", "motion": "bends FeH₆ groups"}, {"frequency_cm-1": 1031, "symmetry": "B3u (∥ a)", "relative_intensity": 0, "raman_active": false, "kinetic_energy": "H 98%", "motion": "bends FeH₆ groups"}, {"frequency_cm-1": 1032, "symmetry": "B2u (∥ b)", "relative_intensity": 0, "raman_active": false, "kinetic_energy": "H 98%", "motion": "bends FeH₆ groups"}, {"frequency_cm-1": 1095, "symmetry": "Ag", "relative_intensity": null, "raman_active": true, "kinetic_energy": "H 100%", "motion": "bends FeH₆ groups"}, {"frequency_cm-1": 1095, "symmetry": "B1g", "relative_intensity": null, "raman_active": true, "kinetic_energy": "H 100%", "motion": "bends FeH₆ groups"}, {"frequency_cm-1": 1290, "symmetry": "B3u (∥ a)", "relative_intensity": 68, "raman_active": false, "kinetic_energy": "H 99%", "motion": "stretches Mg–H"}, {"frequency_cm-1": 1293, "symmetry": "Ag", "relative_intensity": null, "raman_active": true, "kinetic_energy": "H 99%", "motion": "stretches Mg–H"}, {"frequency_cm-1": 1417, "symmetry": "B2u (∥ b)", "relative_intensity": 100, "raman_active": false, "kinetic_energy": "H 99%", "motion": "stretches Mg–H"}, {"frequency_cm-1": 1489, "symmetry": "B1g", "relative_intensity": null, "raman_active": true, "kinetic_energy": "H 99%", "motion": "stretches Mg–H"}, {"frequency_cm-1": 1647, "symmetry": "B2u (∥ b)", "relative_intensity": 46, "raman_active": false, "kinetic_energy": "H 98%", "motion": "stretches Fe–H antisymmetrically"}, {"frequency_cm-1": 1657, "symmetry": "Au", "relative_intensity": null, "raman_active": false, "kinetic_energy": "H 97%", "motion": "stretches Fe–H antisymmetrically"}, {"frequency_cm-1": 1657, "symmetry": "B1u (∥ c)", "relative_intensity": 77, "raman_active": false, "kinetic_energy": "H 97%", "motion": "stretches Fe–H antisymmetrically"}, {"frequency_cm-1": 1686, "symmetry": "B3u (∥ a)", "relative_intensity": 2, "raman_active": false, "kinetic_energy": "H 98%", "motion": "stretches Fe–H antisymmetrically"}, {"frequency_cm-1": 1754, "symmetry": "Ag", "relative_intensity": null, "raman_active": true, "kinetic_energy": "H 100%", "motion": "stretches Fe–H"}, {"frequency_cm-1": 1759, "symmetry": "B1g", "relative_intensity": null, "raman_active": true, "kinetic_energy": "H 100%", "motion": "stretches Fe–H"}, {"frequency_cm-1": 1765, "symmetry": "B3u (∥ a)", "relative_intensity": 28, "raman_active": false, "kinetic_energy": "H 97%", "motion": "stretches Fe–H antisymmetrically"}, {"frequency_cm-1": 1766, "symmetry": "B2u (∥ b)", "relative_intensity": 0, "raman_active": false, "kinetic_energy": "H 97%", "motion": "stretches Fe–H antisymmetrically"}, {"frequency_cm-1": 1767, "symmetry": "B2g", "relative_intensity": null, "raman_active": true, "kinetic_energy": "H 100%", "motion": "stretches Fe–H antisymmetrically"}, {"frequency_cm-1": 1767, "symmetry": "B3g", "relative_intensity": null, "raman_active": true, "kinetic_energy": "H 100%", "motion": "stretches Fe–H antisymmetrically"}, {"frequency_cm-1": 1841, "symmetry": "Ag", "relative_intensity": null, "raman_active": true, "kinetic_energy": "H 100%", "motion": "stretches Fe–H"}, {"frequency_cm-1": 1841, "symmetry": "B1g", "relative_intensity": null, "raman_active": true, "kinetic_energy": "H 100%", "motion": "stretches Fe–H"}]}, "ground_state": {"method": "r²SCAN", "program": "dft", "energy_above_hull_meV_per_atom": 0, "magnetic_order": "none"}, "notes_on_the_results": {"notes": ["The Born charges, as means over directions and each element's atoms, are 1.07 for Na, 1.80 for Mg, −2.03 for Fe and −0.46 for H. A line's dipole needn't follow from the mean Born charges, since their principal values run from 1.39 to 2.17 for Mg and from −1.28 to 0.01 for H."]}, "run_times": {"this_property": ["r²SCAN DFPT Γ-point phonons, permittivity and Born charges with their ground state (26 atoms, 60 k-points, further k-points of its own for the field's response): 51 s on 16 vCPUs (Intel Xeon)."]}}